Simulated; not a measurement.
{"formula": "Ti3Sb", "space_group": "Pm-3n", "property": "electric field gradients and quadrupole couplings", "method": {"name": "r²SCAN", "program": "dft", "known_error": "In our tests on 74 crystals, none a known magnet or with a U, 83 quadrupole couplings lay typically 10% from the measured ones, but small ones can be far off, and in four salts with nearly degenerate d orbitals Fe's Mössbauer splittings were mostly 1.6 to 3 times too large."}, "notes": ["The gradients are for atoms at rest. Vzz is the tensor's principal value of largest size. A coupling is the size of eQVzz/h, for the isotope's tabulated quadrupole moment Q (Stone, IAEA, INDC(NDS)-0833, 2021).", "Spin–orbit coupling is left out, which can move the gradients at and beside Sb. In our tests it moved some heavy elements' by next to nothing, and Bi's in Bi₂Se₃ by over half.", "The gradients are those of the magnetic state, whose order, uneven filling of the orbitals or slight distortion can give a site a gradient or an asymmetry that the structure's symmetry forbids. Where it makes a site's atoms differ, the largest is given. An NQR line leaves out the hyperfine field of that order, which would split it.", "The remaining notes are on the crystal's structure and ground state.", "r²SCAN can give a metal moments that are too large, or that the real one lacks, and can choose the wrong order."], "caution": "The crystal's structure or ground state is in some doubt; see the notes after the results.", "values": {"sites": {"Ti": {"Vzz_1e21_V_per_m2": -1.35, "asymmetry": 0.0, "Vzz_axis": "along ⟨100⟩ (towards a neighbouring Ti)", "isotope": "49Ti", "quadrupole_coupling_size_MHz": 8.06, "highest_NQR_line_MHz": 1.73}, "Sb": {"Vzz_1e21_V_per_m2": 0.0}}}, "structure": {"cell": {"a": 5.227}, "sites": [["Ti", "6c", 0.25, 0, 0.5], ["Sb", "2a", 0, 0, 0]], "relaxed_in": "r²SCAN", "starting_structure": "a measured one from the Crystallography Open Database"}, "ground_state": {"method": "r²SCAN", "program": "dft", "energy_above_hull_meV_per_atom": 0, "magnetic_order": "ferromagnetic"}, "notes_on_the_results": {"notes": ["The remaining notes are on the crystal's structure and ground state.", "Learned potentials relaxed some other structures of this formula and put them higher, and DFT didn't calculate them, so one may still be lower."]}, "run_times": {"this_property": ["r²SCAN single point with electric field gradients (8 atoms, 2,916 k-points, spin-polarised): 14 s on 16 vCPUs (AMD EPYC).", "r²SCAN single point with electric field gradients (8 atoms, 1,372 k-points, spin-polarised): 33 s on 4 vCPUs (AMD EPYC).", "Together these used 5.9 vCPU-minutes."]}}